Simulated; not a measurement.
{"formula": "Mg4Pd15Te", "space_group": "P4/mmm", "property": "plasma frequency and Fermi velocity", "method": {"name": "r²SCAN", "program": "The DFT code and BoltzTraP2 26.3.1", "known_error": "In our tests on 28 metals, its plasma frequencies missed the measured ones by 13% in the median and were mostly too high, most of all in the magnets Fe and FeSn, at 1.7 and 2.6 times the measured."}, "notes": ["BoltzTraP2 interpolated the bands from 3125 irreducible k-points. The sums over the Fermi surface are at 300 K, without spin–orbit coupling. The plasma frequency is Drude's, unscreened. All electrons are taken to have one mean free path λ, which isn't calculated. Correlations that make electrons heavier are left out."], "structure": {"cell": {"a": 3.957, "c": 19.763}, "sites": [["Mg", "2g", 0, 0, 0.2053], ["Mg", "2g", 0, 0, 0.4012], ["Pd", "1c", 0.5, 0.5, 0], ["Pd", "2e", 0, 0.5, 0.5], ["Pd", "2h", 0.5, 0.5, 0.2041], ["Pd", "2h", 0.5, 0.5, 0.4022], ["Pd", "4i", 0, 0.5, 0.1046], ["Pd", "4i", 0, 0.5, 0.3034], ["Te", "1a", 0, 0, 0]], "relaxed_in": "r²SCAN", "starting_structure": "a calculated one from the Alexandria database"}, "values": {"plasma_frequency_eV": 3.54, "rms_fermi_velocity_1e5_m_per_s": 3.05, "resistivity_times_mean_free_path_1e-16_ohm_m2": 15.2, "lowest_plasma_frequency_eV": 3.09, "highest_plasma_frequency_eV": 3.74, "resistivity_times_mean_free_path_along_best_axis_1e-16_ohm_m2": 13.4, "resistivity_times_mean_free_path_along_worst_axis_1e-16_ohm_m2": 20.7}, "ground_state": {"method": "r²SCAN", "program": "dft", "energy_above_hull_meV_per_atom": 35, "magnetic_order": "none"}, "notes_on_the_results": {"notes": ["The plasma frequency is 3.74 eV in the ab plane and 3.09 along c, with a root mean square of 3.54. On their own k-mesh, these sums have 0.80 states per eV and atom at the Fermi level.", "The resistivity times λ is 13.4 × 10⁻¹⁶ Ω m² in the ab plane and 20.7 along c, with a harmonic mean of 15.2."]}, "run_times": {"this_property": ["r²SCAN single point with band energies, 18 runs (20 atoms, 144 k-points): from 15 s (bands at 44 k-points) to 73 s (bands at 399 k-points) on 16 vCPUs, summing to 16 min.", "BoltzTraP2, band interpolation and Boltzmann transport, 6 runs (20 atoms, 13 bands): from 3 s (44 irreducible k-points) to 70 s (3,125 irreducible k-points) on 4 vCPUs (AMD EPYC), summing to 97 s.", "Together these used 4.2 vCPU-hours."]}}